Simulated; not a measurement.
{"formula": "Ba4Bi3", "space_group": "I-43d", "property": "surface energy and work function", "of": {"face": "(2 1 1)", "terminations": ["half a plane of Ba, with Ba at 0.63 Å and Bi at 1.18 Å beneath it as cut", "half a plane of Ba, with Ba at 0.26 Å and Bi at 1.53 Å beneath it as cut"]}, "method": {"name": "r²SCAN+rVV10 on a slab", "program": "dft", "known_error": "In our r²SCAN tests, work functions were 0.2 eV too low on average and up to 0.7 (37 faces of 16 crystals), and five elements' mean surface energies within 21% of measurement; compounds' are untested."}, "notes": ["The surface stress is rough: in our test on one face of a metal, it went from 0.8 to 1.9 N/m with the mesh and the thickness.", "The cut leaves half of one plane on each side, and a face that ends in a whole plane can have very different values.", "The cut breaks 14.6 Ba–Bi (3.56 to 3.78 Å) and 6.5 Ba–Ba (4.05 Å) bonds per nm², for the two new faces together.", "The slab's two sides differ, so its energy and stress are their means, and any pair of numbers is in the order of the terminations.", "The slab is bare and stoichiometric. A learned potential (PET-OMat) chose its cut and starting positions, from which r²SCAN+rVV10 relaxed it, with its middle held. A reconstruction may have been missed, and no other thickness was tried.", "The values leave out spin–orbit coupling.", "The remaining notes are on the crystal's structure and ground state.", "A real form can lie above another if it is made at high pressure or temperature. DFT can also misrank two forms, as r²SCAN puts rutile above anatase, and hcp Co above bcc."], "caution": "The crystal's structure or ground state is in some doubt; see the notes after the results.", "values": {"mean_surface_energy_J_per_m2": 0.62, "work_function_eV": [2.87, 2.42], "mean_tensile_surface_stress_averaged_over_directions_N_per_m": 0.3, "outer_atoms_move_out_from_slab_middle_A": [{"Ba": -0.17}, {"Ba": -0.28}]}, "structure": {"cell": {"a": 10.593}, "sites": [["Ba", "16c", 0.0734, 0.0734, 0.0734], ["Bi", "12a", 0.375, 0, 0.25]], "relaxed_in": "r²SCAN+rVV10", "starting_structure": "a measured one from the Crystallography Open Database", "slab": {"atoms": 42, "thickness_A": 13.0, "surface_cell": {"a": 9.17, "b": 14.98, "gamma": 90.0}}}, "ground_state": {"method": "r²SCAN+rVV10", "program": "dft", "energy_above_hull_meV_per_atom": 22, "magnetic_order": "none"}, "notes_on_the_results": {"notes": ["Another cut of this face gives 0.6 J/m², as the mean of its two sides.", "The remaining notes are on the crystal's structure and ground state.", "The crystal lies 22 meV per atom above another structure of this formula, one built by analogy with a form of Ba₄P₃, in space group Pbam.", "Spin–orbit coupling takes the ground state's density of states at the Fermi level from 1.05 to 0.56 per eV per atom. So large a change may come from a sharp peak, and is then unreliable."]}, "run_times": {"this_property": ["The learned potential PET-OMat, first guess at the structure, which DFT may not use (14 atoms): 11 s on 4 vCPUs (Intel Xeon).", "The learned potential PET-OMat, screening and relaxations of candidate slabs, 3 runs (at most 112 atoms): from 61 s (1 face) to 4.0 min (8 faces) on 16 vCPUs, summing to 6.1 min.", "r²SCAN+rVV10 relaxation in a fixed cell, 4 runs (cell with vacuum): from 75 s to 3.1 min (both of those: 28 atoms, 16 k-points, 5 steps) on 16 vCPUs (Intel Xeon), summing to 9.9 min.", "r²SCAN+rVV10 single point, 7 runs: from 82 s (28 atoms, 36 k-points, cell with vacuum) to 3.1 min (42 atoms, 24 k-points, cell with vacuum) on 16 vCPUs (Intel Xeon), summing to 15 min.", "r²SCAN+rVV10 single point with band energies, 2 runs (28 atoms, 36 k-points, cell with vacuum): 2.8 min (bands at 12 k-points) and 3.0 min (bands at 14 k-points) on 16 vCPUs (Intel Xeon).", "Together these used 9.7 vCPU-hours.", "These runs were for 4 cuts of its faces together."]}}